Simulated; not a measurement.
{"formula": "K3La2NdO6", "space_group": "C2/m", "property": "refractive index and optical absorption", "method": {"name": "r²SCAN by independent particles, moved to HSE06's gap, without excitons, local fields, phonons or spin–orbit coupling", "program": "our DFT code", "known_error": "We have no test with 4f electrons held in the core, and in our tests on 54 other crystals with direct gaps over 1.2 eV, it missed the refractive index measured below the gap by 3% on average."}, "notes": ["The 4f electrons of Nd are held in the core, so every transition from or to them is missing, and the real crystal can absorb light below these onsets. r²SCAN misplaces the f levels of La, so the transitions from or to them are unreliable.", "Coordinates of k are in the reciprocal axes of the conventional cell.", "The remaining notes are on the crystal's structure and ground state.", "Nd is calculated as trivalent, with its 4f electrons held in the core, so their moment and levels are left out. Its PAW file is pslibrary's, regenerated with an added f projector that was set by agreement with VASP.", "The gap in r²SCAN is usually too narrow, but the 4f levels that are left out, above all Pr's and Tb's, can really lie inside a wide gap, and make the real one narrower still."], "values": {"refractive_index_at_long_wavelengths": 1.84, "electronic_permittivity": 3.37, "refractive_index_at_589_nm": 1.87, "refractive_index_at_589_nm_by_polarisation": {"perpendicular to the ab plane": 1.8, "along a": 1.9, "along b": 1.9}, "birefringence_at_long_wavelengths": 0.093, "birefringence_at_589_nm": 0.101, "abbe_number": 36, "onset_of_direct_absorption_at_1_per_μm_eV": 5.22, "onset_above_band_gap_eV": 0.02, "onset_of_direct_absorption_at_10_per_μm_eV": 5.56, "direct_absorption_at_589_nm_per_μm": 0, "efficiency_of_an_ideal_solar_cell_0.5_μm_thick_by_direct_absorption_percent": 0.0}, "structure": {"cell": {"a": 6.382, "b": 11.054, "c": 6.58, "beta": 108.86}, "sites": [["K", "2a", 0, 0, 0], ["K", "4g", 0, 0.3342, 0], ["La", "4h", 0, 0.1667, 0.5], ["Nd", "2d", 0, 0.5, 0.5], ["O", "4i", 0.2354, 0, 0.6932], ["O", "8j", 0.2289, 0.3355, 0.6935]], "relaxed_in": "r²SCAN", "starting_structure": "a calculated one from the Alexandria database"}, "ground_state": {"method": "r²SCAN", "program": "our DFT code", "energy_above_hull_meV_per_atom": 0, "magnetic_order_without_4f_moments": "none"}, "notes_on_the_results": {"notes": ["Every transition is moved up by 1.01 eV, which makes the least direct gap 5.21 eV, as in HSE06. That is also its band gap, to within 0.02 eV.", "The transition across r²SCAN's least direct gap, at the zone-boundary point k = (0.5, 0.5, −0.5), is weak: its Kane energy 2|p|²/m is 0.71 eV, as a mean over polarisations. The first transition at that point whose mean Kane energy is 1 eV or more lies 2.07 eV higher.", "Some polarisation reaches 1 per μm at 5.21 eV, and at 5.40 eV all of them do, a spread of 0.19 eV. The first polarisation lies along b and the last perpendicular to the ab plane, 90° apart.", "Up to 12 eV, the mean ε₂, smoothed by 0.1 eV, has peaks of 2.8 at 6.5 eV, 4.4 at 7.7 eV and 4.6 at 10.2 eV.", "The onsets share the error of HSE06's gap. In our tests on crystals other than halides to which it gave 4 to 6 eV, HSE06 missed 14 measured band gaps by 0.4 eV on average, nearly always too narrow, and 28 edges of absorption by as much, either way."]}, "run_times": {"this_property": ["Our DFT code, HSE06 single point with band energies (12 atoms, 3×3×3 k-mesh, bands at 6 k-points): 2.1 min on 16 vCPUs (Intel Xeon).", "Our DFT code, r²SCAN single point with independent-particle optics (12 atoms, 100 k-points, 121 bands, k·p interpolation between the k-points): 2.4 min on 4 vCPUs (Intel Xeon).", "Our DFT code, r²SCAN single point with independent-particle optics (12 atoms, 100 k-points, 1 k-point for the optics, 53 empty bands): 47 s on 4 vCPUs (Intel Xeon).", "Together these used 47 vCPU-minutes."]}}